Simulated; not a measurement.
{"formula": "Y8CP3Te4", "space_group": "R-3m", "property": "orbital make-up of the electronic states", "method": {"name": "r²SCAN+rVV10, with Löwdin's projections of the states", "program": "our DFT code", "known_error": "In our tests on 61 crystals, our DFT code and VASP agreed within 0.05 eV on a centre and 1 point on a share nine times in ten, but another choice of orbitals often changes a share by 10 to 60% of itself, and typically moves a centre by 0.1 eV, or by 0.3 for an early metal's d and 0.7 for a metal's p."}, "notes": ["Our DFT code projects the states on free atoms' orbitals, made orthogonal by Löwdin's method, and our own script averages over energy, so counts and shares are approximate.", "A shell's centre is the mean energy of the middle 80% of its filled states, over all its element's atoms, and its marks are the means around their 10% and 90% points. Its count includes its share of the bonds, so a formally empty shell has one too.", "Energies are from the Fermi level, and states are counted down to −17 eV. A shell may have gaps between its marks, so its centre is a mean and needn't be a level. Weight in a distant band can pull a mark far out, and the centre too.", "Densities of states are of both spins, and are converged to about 5%, except beside narrow peaks and in dips. Those at the Fermi level are averaged over about 0.1 eV, so beside a steep edge they take in its tail.", "The rest of the states lies in shells that aren't named, such as most elements' outer s, or in no orbital, as between the atoms. Most metals' empty p shells aren't projected on, so their neighbours' counts and shares take in part of that weight.", "The d shell of Y is wide enough to take in part of the neighbours' states, so its weight in the filled states and at the Fermi level can be too high.", "These states are calculated without spin–orbit coupling, which would split Te 5p."], "structure": {"cell": {"a": 8.106, "c": 20.963}, "sites": [["Y", "6c", 0, 0, 0.2628], ["Y", "18h", 0.1561, 0.8439, 0.0674], ["C", "3a", 0, 0, 0], ["P", "9e", 0.5, 0, 0], ["Te", "3b", 0, 0, 0.5], ["Te", "9d", 0.5, 0, 0.5]], "relaxed_in": "r²SCAN+rVV10", "starting_structure": "a calculated one from the Alexandria database"}, "values": {"filled_shells": {"Y 4d": {"electrons_per_atom": 2.0, "centre_eV": null, "lower_mark_eV": null, "upper_mark_eV": -0.6}, "C 2p": {"electrons_per_atom": 3.4, "centre_eV": -2.2, "lower_mark_eV": -3.0, "upper_mark_eV": -1.8}, "P 3p": {"electrons_per_atom": 4.0, "centre_eV": -3.26, "lower_mark_eV": null, "upper_mark_eV": -2.4}, "Te 5s": {"electrons_per_atom": 1.6, "centre_eV": -12.15, "lower_mark_eV": -12.7, "upper_mark_eV": -11.2}, "Te 5p": {"electrons_per_atom": 4.6, "centre_eV": -3.74, "lower_mark_eV": null, "upper_mark_eV": -2.2}}, "states_at_the_fermi_level_per_eV_per_atom": 0.35, "mean_states_per_eV_per_atom_in_ranges_from_the_fermi_level": {"−1.5 to 0 eV": 0.14, "−0.3 to 0 eV": 0.29, "0 to 0.3 eV": 0.35, "0 to 1.5 eV": 0.42}, "shares_at_the_fermi_level_percent": {"Y 4d": 82, "Te 5p": 7, "P 3p": 4, "C 2p": 1, "the rest": 5}, "states_at_the_fermi_level_per_eV_per_atom_of_its_element": {"Y 4d": 0.58, "C 2p": 0.081, "P 3p": 0.071, "Te 5s": 0.005, "Te 5p": 0.093}}, "ground_state": {"method": "r²SCAN+rVV10", "program": "our DFT code", "energy_above_hull_meV_per_atom": 19, "magnetic_order": "none"}, "notes_on_the_results": {"notes": ["Part of Y 4d lies far down, among the s bands, which pull its lower mark down to −9.2 eV, and can pull its centre too, which comes out at −3.40 eV, so neither is given as a value.", "Part of P 3p lies far down, among the s bands, which pull its lower mark down to −4.6 eV, so that isn't given as a value.", "Part of Te 5p lies far down, among the s bands, which pull its lower mark down to −5.1 eV, so that isn't given as a value.", "Within 1.5 eV of the Fermi level the density of states, per eV and atom and averaged over about 0.1 eV, is highest (0.61) at the upper end of that range. Within 1.5 eV of the Fermi level it is lowest (0.030) at −1.10 eV."]}, "run_times": {"this_property": ["Our DFT code, r²SCAN+rVV10 single point with density of states (16 atoms, 6×6×6 k-mesh, 10×10×10 k-mesh for the density of states): 42 s on 16 vCPUs (AMD EPYC)."]}}